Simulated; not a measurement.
{"series": "Zr adatoms on metals' bcc (110) faces", "what_changes": "the substrate's metal", "about": "These values are gathered from the members' own records, and the series may have further members that aren't given here. A pair of members is compared in the methods that have both. The methods disagree on it if two put it in opposite orders, each by more than any stated margin, and it's otherwise too close to tell if one is within that margin. Signs are counted likewise. A percentage is null where the mean size is within the margin. Agreement between methods doesn't show that they're right.", "quantities": [{"quantity": "barrier for hopping, in the easiest direction, in eV", "methods_and_checks": ["Plane-wave PAW in the DFT code. Sites and paths were searched on a learned potential that was corrected to each member's first method, and were converged in every semilocal one, while any hybrid's values are single points. A barrier for hopping is the highest saddle on the lowest route that was found from the adatom's lowest site to a copy of it, less that site's energy. On flat faces, mostly of metals, r²SCAN+rVV10's barriers have a median error of 26% against 87 measurements, which misses our mark of 20%."], "members": [{"member": "V(110)", "note": "Its own record lists a doubt.", "PBEsol": 0.093, "r²SCAN+rVV10": 0.207, "RPBE": 0.092}, {"member": "Fe(110)", "RPBE": 0.116, "r²SCAN+rVV10": 0.154}, {"member": "Nb(110)", "r²SCAN+rVV10": 0.155, "PBEsol": 0.17, "RPBE": 0.166}, {"member": "Mo(110)", "r²SCAN+rVV10": 0.307, "PBEsol": 0.287, "RPBE": 0.272}, {"member": "Ta(110)", "r²SCAN+rVV10": 0.223, "PBEsol": 0.273, "RPBE": 0.286}, {"member": "W(110)", "r²SCAN+rVV10": 0.454, "PBEsol": 0.446, "RPBE": 0.423}], "agreement": {"margin": 0.02, "RPBE against r²SCAN+rVV10": {"on_each_member's_sign": {"agree": 6, "disagree": 0}, "on_each_pair's_order": {"agree": 10, "disagree": 2, "too_close_to_tell": 3}, "mean_difference": -0.0242, "mean_absolute_difference_as_percent_of_the_mean_size": 19.5, "mean_absolute_difference_in_changes_between_members_as_percent_of_their_mean_size": 52.8}, "PBEsol against r²SCAN+rVV10": {"on_each_member's_sign": {"agree": 5, "disagree": 0}, "on_each_pair's_order": {"agree": 7, "disagree": 1, "too_close_to_tell": 2}, "mean_difference": -0.0154, "mean_absolute_difference_as_percent_of_the_mean_size": 15.4, "mean_absolute_difference_in_changes_between_members_as_percent_of_their_mean_size": 52.0}}}, {"quantity": "adsorption energy, in eV", "methods_and_checks": ["Plane-wave PAW in the DFT code. Sites and paths were searched on a learned potential that was corrected to each member's first method, and were converged in every semilocal one, while any hybrid's values are single points. An adsorption energy is from the clean slab and the free atom, and is negative where the atom binds. Against 26 measured adsorption energies of metal atoms, nearly all on metals, r²SCAN+rVV10's median error is 26% (0.53 eV; always guessing the measured median gives 15%), and it binds too strongly in 21. That misses our mark of 10%."], "members": [{"member": "V(110)", "note": "Its own record lists a doubt.", "PBEsol": -6.428, "r²SCAN+rVV10": -5.589, "RPBE": -5.316}, {"member": "Fe(110)", "RPBE": -6.038, "r²SCAN+rVV10": -6.321}, {"member": "Nb(110)", "r²SCAN+rVV10": -5.265, "PBEsol": -6.021, "RPBE": -4.976}, {"member": "Mo(110)", "r²SCAN+rVV10": -5.954, "PBEsol": -6.685, "RPBE": -5.57}, {"member": "Ta(110)", "r²SCAN+rVV10": -5.696, "PBEsol": -6.405, "RPBE": -5.358}, {"member": "W(110)", "r²SCAN+rVV10": -6.361, "PBEsol": -7.018, "RPBE": -5.948}], "agreement": {"margin": 0.02, "all methods": {"on_each_member's_sign": {"agree": 6, "disagree": 0}, "on_each_pair's_order": {"agree": 13, "disagree": 2}}, "RPBE against r²SCAN+rVV10": {"on_each_member's_sign": {"agree": 6, "disagree": 0}, "on_each_pair's_order": {"agree": 14, "disagree": 1}, "mean_difference": 0.33, "mean_absolute_difference_as_percent_of_the_mean_size": 5.6, "mean_absolute_difference_in_changes_between_members_as_percent_of_their_mean_size": 13.3}, "PBEsol against r²SCAN+rVV10": {"on_each_member's_sign": {"agree": 5, "disagree": 0}, "on_each_pair's_order": {"agree": 9, "disagree": 1}, "mean_difference": -0.738, "mean_absolute_difference_as_percent_of_the_mean_size": 12.8, "mean_absolute_difference_in_changes_between_members_as_percent_of_their_mean_size": 16.1}}}]}